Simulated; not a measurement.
{"formula": "Ba2CuO2F2", "space_group": "I4/mmm", "property": "Bader charges", "method": {"name": "r²SCAN+U (U = 3 eV on Cu), with Bader's analysis of the density", "program": "our DFT code", "known_error": "In our tests on over 100 crystals, our DFT code's and VASP's mean charges of an element differed by 0.01 e in the median, and by about 0.3 e at most, in perchlorates, where our DFT code's match a calculation with all the electrons."}, "notes": ["A Bader charge is not an oxidation state: in a salt it's usually smaller, and in an alloy it also counts how the atoms share the space.", "Our own script averages the atoms' charges, and gives any maximum of the density on a bond between two like atoms of a non-metal or metalloid to those atoms.", "The remaining notes are on the crystal's structure and ground state.", "In our tests on ten oxides and oxychlorides of divalent Cu, the gap in r²SCAN with a U missed measured ones by 0.4 eV on average, and was from 1.0 too narrow to 0.4 too wide.", "r²SCAN+U can choose the wrong magnetic order, or give one to a crystal that really has none."], "structure": {"cell": {"a": 4.093, "c": 14.111}, "sites": [["Ba", "4e", 0, 0, 0.3669], ["Cu", "2a", 0, 0, 0], ["O", "4c", 0, 0.5, 0], ["F", "4d", 0, 0.5, 0.25]], "relaxed_in": "r²SCAN+U (U = 3 eV on Cu)", "starting_structure": "a calculated one from the Alexandria database"}, "values": {"mean_charges_e": {"Ba": 1.62, "Cu": 0.99, "O": -1.27, "F": -0.85}, "mean_basin_volumes_Å3": {"Ba": 22.9, "Cu": 14.5, "O": 13.6, "F": 15.3}}, "ground_state": {"method": "r²SCAN+U", "program": "our DFT code", "energy_above_hull_meV_per_atom": 74, "magnetic_order": "antiferromagnetic"}, "run_times": {"this_property": ["Our DFT code, r²SCAN+U single point with Bader charges (14 atoms, 160 k-points, spin-polarised): 37 s on 16 vCPUs (Intel Xeon)."]}}